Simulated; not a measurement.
{"formula": "CdInSbTe", "space_group": "R3m", "property": "point defect", "of": {"defect": "Sb vacancy"}, "method": {"name": "DD-RSH-CAM supercell at one k-point, with the atoms held where r²SCAN+rVV10 left them after a search in PBEsol, and corrected for its size", "program": "VASP 6.6.1, with our DFT code for the band gap and the permittivities, and pydefect 0.10.1 for the correction", "known_error": "Seven anion vacancies' levels were 0.2 eV from measured ones on average."}, "notes": ["VASP then ran DD-RSH-CAM on six of the defect's structures and on the perfect cell, with the atoms held. Those are the states that were stable in r²SCAN or might become so, and the hybrid hasn't tested any other charge. The valence-band top is the perfect cell's highest level, moved by r²SCAN's step from its k-point to the true top, and the gap of 1.0 eV is DD-RSH-CAM's by our DFT code. These values leave out spin–orbit coupling, which narrows the ground state's gap by 0.23 eV. DD-RSH-CAM's share of exact exchange falls from 100% at short range to 9% at long range, which is the inverse of the crystal's electronic permittivity, and is half way between at 0.4 Å.", "Only the nearest neighbours are listed, so longer bonds may be left out.", "The remaining notes are on the crystal's structure and ground state.", "The ground state's two gaps alone don't show whether spin–orbit coupling has inverted the bands.", "Without spin–orbit coupling, a narrow gap in r²SCAN+rVV10 of a compound of Sb, Te, Hg or Tl can be too wide as well as too narrow.", "With spin–orbit coupling a gap in r²SCAN+rVV10 is usually too narrow, unless the bands are inverted, so it needn't be nearer the real one than the gap without."], "caution": "Some of these results are doubtful; see the notes after them.", "values": {"host_band_gap_eV": 0.98, "stable_charges": [3, 1, -1], "further_charges_may_be_stable": true, "transition_levels": [{"charges": "+3/+1", "above_valence_band_eV": 0.29, "below_conduction_band_eV": 0.69}, {"charges": "+1/-1", "above_valence_band_eV": 0.64, "below_conduction_band_eV": 0.34}]}, "structure": {"cell": {"a": 4.605, "c": 22.666}, "sites": [["Cd", "3a", 0, 0, 0], ["In", "3a", 0, 0, 0.4961], ["Sb", "3a", 0, 0, 0.123], ["Te", "3a", 0, 0, 0.6217]], "relaxed_in": "r²SCAN+rVV10", "starting_structure": "a calculated one, made by putting other elements into a structure from the Materials Project or the Crystallography Open Database and relaxing it with the learned potential PET-OMat"}, "ground_state": {"method": "r²SCAN+rVV10", "program": "our DFT code", "energy_above_hull_meV_per_atom": 17, "magnetic_order": "none"}, "notes_on_the_results": {"notes": ["Charges from +3 to −3 were calculated, in a supercell of 48 atoms whose images lie 12.2 Å apart. There, at one mean-value k-point, away from Γ, VASP relaxed 20 defect structures with PBEsol, and then, with r²SCAN+rVV10, the best at each charge that the defect held. A relaxation stops, often at its first step in the second functional, once it is predicted to gain under 4 meV more in the first or 8 meV in the second, and that gain is counted. One that runs out of steps may have up to 50 meV left. The size correction (after Kumagai and Oba) uses a static permittivity of 13.3 to 13.8 by axis. Across a direct gap of only 0.54 eV that permittivity may be too large, and so the correction too small.", "As the Fermi level rises through the gap, the defect's charge goes from +3 to +1, then −1. (+3/+1) lies 0.29 eV above the valence-band top and 0.69 eV below the conduction-band bottom. It takes more than one electron at once (negative U), and there the charge +2 lies 0.27 eV higher. (+1/−1) lies 0.64 eV above the valence-band top and 0.34 eV below the conduction-band bottom. It takes more than one electron at once (negative U), and there the charge 0 lies 0.19 eV higher.", "Counting from the valence-band top, the study from r²SCAN+rVV10's energies, in HSE06's gap of 0.8 eV, has (+1/−1) at 0.34 eV. That puts (+1/−1) 0.48 eV below HSE06's conduction-band bottom.", "At a charge of +3, its nearest Cd (at first 2.79 Å away) moves about 0.8 Å outwards, and its 3 nearest In (at first 2.81 Å away) move about 0.7 Å outwards. At a charge of +1, its nearest Cd (at first 2.79 Å away) moves about 0.8 Å outwards, and its 3 nearest In (at first 2.81 Å away) move by up to 0.7 Å outwards and 0.6 Å inwards. At a charge of −1, one In atom nearby moves 1.2 Å towards the site, and then has 1 Te at 2.95 Å, 2 In at 3.03 Å and 2 Sb at 3.08 Å, while 2 other In atoms move 0.6 Å towards the site.", "That near the valence-band top, and at so high a charge, (+3/+1) may not lie in the gap at all, given the error of the correction for the cell's size.", "The study in r²SCAN has these doubts, which the hybrid hasn't tested. With the Fermi level at the valence-band top, Te on Sb's site and a distant vacancy of Te together cost 0.8 eV less, so there this vacancy may turn into such a pair."]}, "run_times": {"this_property": ["Our DFT code, r²SCAN DFPT permittivity and Born charges with their ground state (4 atoms, 256 k-points, further k-points of its own for the field's response): 3.6 min on 4 vCPUs (Intel Xeon Platinum 8259CL).", "Our DFT code, RPA@r²SCAN dielectric matrix at one q-point with its ground state (4 atoms, 4 k-points, 1,245 empty bands, 150 eV screening cutoff): 9 s on 16 vCPUs (AMD EPYC).", "Our DFT code, DD-RSH-CAM single point (4 atoms, 108 k-points): 19 s on 16 vCPUs (AMD EPYC).", "Our DFT code, r²SCAN single point, 2 runs (4 atoms): 4 s (64 k-points) and 8 s (256 k-points) on 4 vCPUs (Intel Xeon 6975P-C).", "Our DFT code, r²SCAN single point with band energies, 3 runs (4 atoms, 196 k-points): from 5 s (bands at 3 k-points) to 24 s (bands at 98 k-points) on 4 vCPUs, summing to 34 s.", "Our DFT code, HSE06 single point (4 atoms, 108 k-points): 27 s on 16 vCPUs (AMD EPYC).", "Our DFT code, r²SCAN DFPT Γ-point phonons, permittivity and Born charges with their ground state (4 atoms, 256 k-points, further k-points of its own for the field's response): 2.1 min on 4 vCPUs (Intel Xeon 6975P-C).", "pydefect, finite-size charge corrections, 28 runs: 1 to 4 s each on 4 vCPUs (AMD EPYC), summing to 71 s.", "Its runs, timed or not, include those on the perfect crystal, and the semilocal search for the defect's structures."]}}